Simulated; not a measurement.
{"formula": "MgRh2Bi4", "space_group": "R-3m", "property": "plasma frequency and Fermi velocity", "method": {"name": "r²SCAN+rVV10", "program": "The DFT code and BoltzTraP2 26.3.1", "known_error": "In our tests on 28 metals, its plasma frequencies missed the measured ones by 13% in the median and were mostly too high, most of all in the magnets Fe and FeSn, at 1.7 and 2.6 times the measured."}, "notes": ["BoltzTraP2 interpolated the bands from 319 irreducible k-points. The sums over the Fermi surface are at 300 K, without spin–orbit coupling. The plasma frequency is Drude's, unscreened. All electrons are taken to have one mean free path λ, which isn't calculated. Correlations that make electrons heavier are left out."], "structure": {"cell": {"a": 4.509, "c": 28.694}, "sites": [["Mg", "3a", 0, 0, 0], ["Rh", "6c", 0, 0, 0.0948], ["Bi", "6c", 0, 0, 0.2028], ["Bi", "6c", 0, 0, 0.3883]], "relaxed_in": "r²SCAN+rVV10", "starting_structure": "a calculated one from the Alexandria database"}, "values": {"plasma_frequency_eV": 4.12, "rms_fermi_velocity_1e5_m_per_s": 5.92, "resistivity_times_mean_free_path_1e-16_ohm_m2": 18.3, "lowest_plasma_frequency_eV": 2.94, "highest_plasma_frequency_eV": 4.6, "resistivity_times_mean_free_path_along_best_axis_1e-16_ohm_m2": 14.8, "resistivity_times_mean_free_path_along_worst_axis_1e-16_ohm_m2": 35.3}, "ground_state": {"method": "r²SCAN+rVV10", "program": "dft", "energy_above_hull_meV_per_atom": 54, "magnetic_order": "none"}, "notes_on_the_results": {"notes": ["The plasma frequency is 4.60 eV in the ab plane and 2.94 along c, with a root mean square of 4.12. On their own k-mesh, these sums have 0.45 states per eV and atom at the Fermi level.", "The resistivity times λ is 14.8 × 10⁻¹⁶ Ω m² in the ab plane and 35.3 along c, with a harmonic mean of 18.3."]}, "run_times": {"this_property": ["r²SCAN+rVV10 single point with band energies (7 atoms, 338 k-points, bands at 50 k-points): 15 s on 4 vCPUs (AMD EPYC).", "r²SCAN+rVV10 single point with band energies, 4 runs (7 atoms, 338 k-points): from 8 s (bands at 144 k-points) to 19 s (bands at 320 k-points) on 16 vCPUs (AMD EPYC), summing to 56 s.", "BoltzTraP2, band interpolation and Boltzmann transport, 3 runs (7 atoms, 6 bands): from 4 s (50 irreducible k-points) to 6 s (319 irreducible k-points) on 4 vCPUs (Intel Xeon), summing to 15 s.", "Together these used 17 vCPU-minutes."]}}